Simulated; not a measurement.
{"formula": "FeGe2", "space_group": "I4/mcm", "property": "electric field gradients and quadrupole couplings", "method": {"name": "r²SCAN", "program": "dft", "known_error": "In our tests on 74 crystals, none a known magnet or with a U, 83 quadrupole couplings lay typically 10% from the measured ones, but small ones can be far off, and in four salts with nearly degenerate d orbitals Fe's Mössbauer splittings were mostly 1.6 to 3 times too large."}, "notes": ["The gradients are for atoms at rest. Vzz is the tensor's principal value of largest size. A coupling is the size of eQVzz/h, for the isotope's tabulated quadrupole moment Q (Stone, IAEA, INDC(NDS)-0833, 2021).", "The gradients are those of the magnetic state, whose order, uneven filling of the orbitals or slight distortion can give a site a gradient or an asymmetry that the structure's symmetry forbids. Where it makes a site's atoms differ, the largest is given. An NQR line leaves out the hyperfine field of that order, which would split it.", "The remaining notes are on the crystal's structure and ground state.", "r²SCAN puts the magnetic metals Cr, Fe and Co too low in energy beside many of their compounds, so one that has been made can seem unstable, most of all where that element is among its competing phases.", "r²SCAN can give a metal moments that are too large, or that the real one lacks, and can choose the wrong order."], "caution": "Some of these results are doubtful; see the notes after them.", "values": {"sites": {"Fe": {"Vzz_1e21_V_per_m2": -0.81, "asymmetry": 0.0}, "Ge": {"Vzz_1e21_V_per_m2": -7.81, "asymmetry": 0.84, "Vzz_axis": "at right angles to c", "isotope": "73Ge", "quadrupole_coupling_size_MHz": 37.0, "highest_NQR_line_MHz": 5.8}}}, "structure": {"cell": {"a": 5.911, "c": 4.918}, "sites": [["Fe", "4a", 0, 0, 0.25], ["Ge", "8h", 0.1547, 0.6547, 0]], "relaxed_in": "r²SCAN", "starting_structure": "a calculated one from the Materials Project"}, "ground_state": {"method": "r²SCAN", "program": "dft", "energy_above_hull_meV_per_atom": 130, "magnetic_order": "antiferromagnetic"}, "notes_on_the_results": {"notes": ["By Löwdin's projections, Ge's p orbital along the axis of Vzz holds 1.02 electrons, and the two across it 0.84 each on average. These counts move charge from anions to cations, so they compare only between sites with like neighbours, and to about 0.03 electron. So small an imbalance says little about the gradient.", "At Fe, a coarser mesh of k-points may change the gradient by up to a quarter, or by 0.04 × 10²¹ V/m² where it is small.", "Where the asymmetry is near 1, Vzz's sign and axis say little."]}, "run_times": {"this_property": ["r²SCAN single point with electric field gradients, 2 runs (12 atoms, spin-polarised): 25 s (490 k-points) and 59 s (1,134 k-points) on 16 vCPUs (AMD EPYC).", "r²SCAN single point (12 atoms, 490 k-points, spin-polarised): 26 s on 16 vCPUs (AMD EPYC).", "Together these used 29 vCPU-minutes."]}}